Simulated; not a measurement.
{"formula": "C6H6N4O", "space_group": "P2_1/c", "property": "effective masses", "method": {"name": "r²SCAN+rVV10 without spin–orbit coupling or phonons, as the bare bands' conductivity masses, averaged over each edge's carriers at 300 K", "program": "The DFT code and BoltzTraP2 26.3.1", "known_error": "We have no test on crystals of molecules or on bands as narrow as its electrons', whose masses depend strongly on the functional, and whose real carriers often hop as small polarons."}, "notes": ["A carrier's mass is the harmonic mean over directions.", "The distance to the next band is the least at one k-point, among the states within 0.1 eV of the edge.", "A density-of-states mass gives the effective density of states at 300 K, and can lie under the conductivity mass where a band isn't parabolic.", "Coordinates of k are in the reciprocal axes of the conventional cell.", "The remaining notes are on the crystal's structure and ground state.", "In a crystal of molecules, the gap in r²SCAN+rVV10 was typically 35 to 45% narrower than by G₀W₀ in our tests."], "values": {"electron_mass_mₑ": 7.2, "electron_masses_by_direction_mₑ": {"at 25° from the normal to the bc plane": 3.5, "along b": 14, "at 3° from [10−1]": 18}, "electron_density_of_states_mass_mₑ": 6.5, "effective_density_of_conduction_states_at_300_K_per_cm3": 4.1e+20, "conduction_bottom_at": "zone-boundary point k = (0.5, 0, 0)", "distance_to_the_next_conduction_band_eV": 0.0, "hole_mass_mₑ": 1.6, "hole_masses_by_direction_mₑ": {"at 6° from the normal to the bc plane": 0.75, "at 6° from c": 3.3, "along b": 4.9}, "hole_density_of_states_mass_mₑ": 2.0, "effective_density_of_valence_states_at_300_K_per_cm3": 7.1e+19, "valence_top_at": "zone-boundary point k = (0.5, 0, 0)", "distance_to_the_next_valence_band_eV": 0.0}, "structure": {"cell": {"a": 4.628, "b": 17.034, "c": 8.613, "beta": 90.99}, "sites": [["C", "4e", 0.0144, 0.1981, 0.2633], ["C", "4e", 0.1584, 0.1466, 0.878], ["C", "4e", 0.24, 0.2129, 0.3713], ["C", "4e", 0.2922, 0.0689, 0.9152], ["C", "4e", 0.297, 0.0735, 0.3994], ["C", "4e", 0.3753, 0.151, 0.4454], ["H", "4e", 0.2096, 0.025, 0.8339], ["H", "4e", 0.2232, 0.0525, 0.0317], ["H", "4e", 0.3282, 0.61, 0.8932], ["H", "4e", 0.3598, 0.7111, 0.9011], ["H", "4e", 0.527, 0.071, 0.9139], ["H", "4e", 0.453, 0.7004, 0.5798], ["O", "4e", 0.0942, 0.6542, 0.666], ["N", "4e", 0.1708, 0.6821, 0.324], ["N", "4e", 0.2383, 0.0101, 0.3633], ["N", "4e", 0.3319, 0.2103, 0.9007], ["N", "4e", 0.4134, 0.658, 0.9462]], "relaxed_in": "r²SCAN+rVV10", "starting_structure": "a measured one from the Crystallography Open Database"}, "ground_state": {"method": "r²SCAN+rVV10", "program": "dft", "energy_above_hull_meV_per_atom": 262, "magnetic_order": "none"}, "notes_on_the_results": {"notes": ["The remaining notes are on the crystal's structure and ground state.", "Its volume ends 7% smaller than in the measured structure from which it began. The calculation leaves out thermal and zero-point expansion."]}, "run_times": {"this_property": ["r²SCAN+rVV10 single point with band energies, 5 runs (68 atoms, 16 k-points): from 26 s (bands at 134 k-points) to 96 s (bands at 320 k-points) on 16 vCPUs, summing to 4.4 min.", "BoltzTraP2, band interpolation and Boltzmann transport (68 atoms, 8 bands, 345 irreducible k-points): 3 s on 4 vCPUs (AMD EPYC).", "Together these used 71 vCPU-minutes."]}}